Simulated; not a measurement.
{"formula": "KF·2H2O", "space_group": "Pmc2_1", "property": "band gap", "method": {"name": "HSE06, without phonons or spin–orbit coupling, but for the values that name the coupling", "program": "dft"}, "notes": ["Coordinates of k are in the reciprocal axes of the conventional cell."], "structure": {"cell": {"a": 4.054, "b": 5.099, "c": 8.654}, "sites": [["K", "2a", 0, 0.1093, 0], ["O", "2a", 0, 0.3009, 0.2903], ["O", "2b", 0.5, 0.2068, 0.6048], ["H", "2b", 0.5, 0.2739, 0.7106], ["H", "2b", 0.5, 0.3621, 0.5386], ["H", "4c", 0.1906, 0.4054, 0.3228], ["F", "2b", 0.5, 0.4028, 0.893]], "relaxed_in": "r²SCAN+rVV10", "starting_structure": "a calculated one from the Materials Project"}, "values": {"band_gap_eV": 7.27, "gap_type": "indirect", "valence_top_at": "zone-boundary point k = (0.5, 0.5, 0)", "conduction_bottom_at": "Γ", "least_direct_gap_eV": 7.49, "least_direct_gap_at": "Γ", "band_gap_with_spin_orbit_eV": 7.27}, "ground_state": {"method": "r²SCAN+rVV10", "program": "dft", "energy_above_hull_meV_per_atom": 0, "band_gap_eV": 5.86, "magnetic_order": "none"}, "notes_on_the_results": {"notes": ["Spin–orbit coupling doesn't change the gap in r²SCAN on this structure, and so is taken not to change HSE06's."], "on_the_method": {"known_error": "In our tests on 19 crystals other than halides to which it gave over 6 eV, HSE06 missed the measured gap, mostly an edge of absorption, by 0.65 eV on average, and was usually too narrow."}}, "run_times": {"this_property": ["HSE06 single point (16 atoms, 32 k-points): 9 s on 16 vCPUs (AMD EPYC).", "r²SCAN single point, 2 runs (16 atoms): 8 s (48 k-points) and 15 s (210 k-points) on 4 vCPUs (AMD EPYC).", "r²SCAN single point with band energies (16 atoms, 48 k-points, bands at 85 k-points): 7 s on 16 vCPUs (AMD EPYC).", "r²SCAN single point with band energies, 2 runs (16 atoms, 48 k-points): 8 s (bands at 8 k-points) and 10 s (bands at 16 k-points) on 4 vCPUs (AMD EPYC).", "r²SCAN+SOC single point with band energies (16 atoms, 48 k-points, with a search for the band edges over many further k-points): 20 s on 16 vCPUs (AMD EPYC).", "Together these used 12 vCPU-minutes.", "Of these, the runs added for a study of the band edges with spin–orbit coupling (methods run: r²SCAN, r²SCAN+SOC) used 9.9 vCPU-minutes.", "A calculation may also rest on runs that weren't added for it."]}}